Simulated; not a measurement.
{"formula": "YNiSi3", "space_group": "Cmmm", "property": "relaxed structure and ground state", "method": {"name": "r²SCAN+D3", "program": "dft", "in_general": "The crystal is relaxed with density functional theory in a plane-wave PAW code, using r²SCAN+D3, with spin. That is r²SCAN, a meta-GGA functional, with the D3(BJ) correction for dispersion forces. DFT starts from a learned potential's guess (PET-MAD or PET-OMat) where that lies near the starting structure, and from the starting structure too where the guess goes far. A few collinear magnetic orders are tried wherever a moment survives, and the relaxation keeps the starting symmetry unless such an order lowers it. All this is at 0 K, for perfectly ordered crystals, without zero-point energy, spin–orbit coupling or a Hubbard U. D3 adds an attraction between pairs of atoms, whose strength goes by their elements and their numbers of neighbours. It is used with Becke–Johnson damping and without its three-body term. D4 has one, but its pair terms differ too, since they depend on charges and have other fitted numbers. In the binding between layers, chains or molecules, that difference outweighed the triples in about half of 38 crystals that we compared. For some elements the pairs' strength can change abruptly with the number of neighbours, which put steps of up to 75 meV per atom in the energies of their measured crystals as we scaled the cells. Such steps turned up with Cr, Mn, Fe, Co, Ni, Ge, Mo, Tc, Ru, Pd, In, Sn, W, Re, Tl and Pb, though seldom with some of them."}, "notes": ["The dispersion term of r²SCAN+D3 can change abruptly with an atom's number of neighbours. As we scaled measured crystals' cells, this put steps of up to 15 meV per atom in the energies of some with Ni. We didn't check this crystal or its elements' references for such a step. One could make its cell and energy wrong."], "values": {"volume_Å3_per_atom": 15.99, "density_g_per_cm3": 4.81, "formation_energy_eV_per_atom": -0.745, "band_gap_eV": 0.0, "magnetic_order": "none"}, "structure": {"cell": {"a": 3.901, "b": 20.858, "c": 3.931}, "sites": [["Y", "4i", 0, 0.1688, 0], ["Ni", "4j", 0, 0.39, 0.5], ["Si", "4i", 0, 0.4439, 0], ["Si", "4j", 0, 0.0562, 0.5], ["Si", "4j", 0, 0.2823, 0.5]], "relaxed_in": "r²SCAN+D3", "starting_structure": "a calculated one from the Materials Project", "before_relaxation": {"space_group": "Cmmm", "cell": {"a": 3.916, "b": 20.938, "c": 3.96}, "sites": [["Y", "4i", 0, 0.1688, 0], ["Ni", "4j", 0, 0.3902, 0.5], ["Si", "4i", 0, 0.4438, 0], ["Si", "4j", 0, 0.0562, 0.5], ["Si", "4j", 0, 0.2825, 0.5]]}}, "notes_on_the_results": {"notes": ["Relaxed YNiSi₃: space group Cmmm, 10 atoms in the primitive cell, 15.99 Å³ per atom, 4.81 g/cm³", "Neighbours: Y has 10 Si at 2.95 to 3.08 Å and 4 Ni at 3.03 Å. Ni has 5 Si (3 at 2.25 and 2 at 2.26 Å) and 4 Y at 3.03 Å. Si1 has 2 Ni at 2.26 Å, 1 Si at 2.34 Å and 2 Y at 3.05 Å [4 more Si at 2.77 Å]. Si2 has 2 Ni at 2.25 Å, 1 Si at 2.34 Å and 2 Y at 3.06 Å [4 more Si at 2.77 Å]. Si3 has 1 Ni at 2.25 Å, 2 Si at 2.37 Å and 6 Y (4 at 2.95 and 2 at 3.08 Å). The shortest Y–Y distance is 3.90 Å and Ni–Ni 3.90 Å.", "Formation energy: −0.745 eV per atom, from hcp Y (space group P6_3/mmc, ferromagnetic in r²SCAN+D3, unlike the real metal; the moments lower it by about 40 meV per atom), ferromagnetic fcc Ni (space group Fm-3m) and Si (space group Fd-3m).", "Magnetism: no moments. No lower state came from starting with parallel spins.", "Band gap (r²SCAN+D3): none, so it is a metal. The density of states at the Fermi level, averaged over about 0.1 eV, is 0.24 per eV per atom."]}, "run_times": {"this_calculation": ["r²SCAN+D3 single point, 5 runs (10 atoms): from 8 s (60 k-points, spin-polarised) to 36 s (640 k-points) on 4 vCPUs (AMD EPYC), summing to 1.8 min.", "r²SCAN+D3 relaxation, 2 runs (10 atoms): 9 s (640 k-points, 4 steps) and 10 s (240 k-points, 6 steps) on 16 vCPUs (AMD EPYC).", "r²SCAN+D3 single point with band energies (10 atoms, 280 k-points, bands at 270 k-points): 12 s on 16 vCPUs (AMD EPYC).", "s-dftd3, D3 dispersion energies at several volumes (10 atoms): 2 s on 4 vCPUs (Intel Xeon).", "Together these used 15 vCPU-minutes."]}}